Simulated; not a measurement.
{"formula": "ZrPd3", "space_group": "P6_3/mmc", "property": "relaxed structure and ground state", "method": {"name": "optB86b-vdW", "program": "VASP 6.6.1", "in_general": "The crystal is relaxed with density functional theory in VASP, a plane-wave PAW code, using optB86b-vdW, a nonlocal van der Waals functional, with spin. DFT starts from a learned potential's guess (PET-MAD or PET-OMat) where that lies near the starting structure, and from the starting structure too where the guess goes far. A few collinear magnetic orders are tried wherever a moment survives, and the relaxation keeps the starting symmetry unless such an order lowers it. All this is at 0 K, for perfectly ordered crystals, without zero-point energy, spin–orbit coupling or a Hubbard U. VASP gives the energies, forces and stresses, and our own optimiser moves the atoms and the cell, with the stress corrected for the finite cutoff."}, "values": {"volume_Å3_per_atom": 15.96, "density_g_per_cm3": 10.68, "formation_energy_eV_per_atom": -0.857, "band_gap_eV": 0.0, "magnetic_order": "none"}, "structure": {"cell": {"a": 5.64, "c": 9.268}, "sites": [["Zr", "2a", 0, 0, 0], ["Zr", "2c", "1/3", "2/3", 0.25], ["Pd", "6g", 0.5, 0, 0], ["Pd", "6h", 0.8306, 0.6612, 0.25]], "relaxed_in": "optB86b-vdW", "starting_structure": "a measured one from the Crystallography Open Database", "before_relaxation": {"space_group": "P6_3/mmc", "cell": {"a": 5.612, "c": 9.235}, "sites": [["Zr", "2a", 0, 0, 0], ["Zr", "2c", "1/3", "2/3", 0.25], ["Pd", "6g", 0.5, 0, 0], ["Pd", "6h", 0.833, 0.666, 0.25]]}}, "measured": ["Measured at an unlisted temperature: a = 5.612 Å and c = 9.235 Å (Transactions of the Metallurgical Society of AIME 215, 976, 1959; COD 1523504). The relaxed volume is 1.4% larger. In the measured cell, the relaxed fractional coordinates put every atom within 0.03 Å of its measured place."], "notes_on_the_results": {"notes": ["Relaxed ZrPd₃: space group P6_3/mmc, 16 atoms in the primitive cell, 15.96 Å³ per atom, 10.68 g/cm³", "Neighbours: Zr1 has 12 Pd (6 at 2.82 and 6 at 2.85 Å) [cuboctahedron]. Zr2 has 12 Pd (6 at 2.82 and 6 at 2.83 Å) [anticuboctahedron]. Pd1 has 4 Zr (2 at 2.82 and 2 at 2.83 Å) and 8 Pd at 2.82 Å [cuboctahedron]. Pd2 has 8 Pd (2 at 2.77, 4 at 2.82 and 2 at 2.87 Å) and 4 Zr (2 at 2.82 and 2 at 2.85 Å) [anticuboctahedron]. The shortest Zr–Zr distance is 4.00 Å.", "Formation energy: −0.857 eV per atom, from hcp Zr (space group P6_3/mmc) and fcc Pd (space group Fm-3m, ferromagnetic in optB86b-vdW, unlike the real metal).", "Magnetism: no moments. No lower state came from starting with parallel spins.", "Band gap (optB86b-vdW): none, so it is a metal. Its electrons could fill whole bands, but these overlap the next by at least 1.03 eV. The density of states at the Fermi level, averaged over about 0.1 eV, is 0.21 per eV per atom."]}, "run_times": {"this_calculation": ["VASP, optB86b-vdW single point, 4 runs (16 atoms): from 83 s (144 k-points, light settings) to 2.8 min (144 k-points, spin-polarised, light settings) on 32 vCPUs, summing to 8.1 min.", "The learned potential PET-OMat, finite-difference Hessian to precondition DFT's relaxation (16 atoms): 13 s on 4 vCPUs (AMD EPYC).", "VASP, optB86b-vdW relaxation (16 atoms, 108 k-points, 3 steps): 10 min on 32 vCPUs (Intel Xeon).", "VASP, optB86b-vdW single point with band energies (16 atoms, 245 k-points, bands at 64 k-points): 3.8 min on 32 vCPUs (AMD EPYC).", "Together these used 12 vCPU-hours."]}}